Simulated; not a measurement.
{"formula": "Ca3WO6", "space_group": "R-3", "property": "point defect", "of": {"defect": "interstitial Ca"}, "method": {"name": "r²SCAN supercell at one k-point, searched from several starting structures in PBEsol, relaxed in VASP, given its energies by single points in our DFT code, corrected for its size, and set against HSE06's band edges", "program": "VASP 6.6.1 for the supercells' structures, with our DFT code for their energies, our DFT code for the band edges and the permittivity, our DFT code for the search for higher spins, and pydefect 0.10.1 for the correction", "known_error": "This sort of defect wasn't checked systematically, but donors' levels deeper than 0.1 eV were 0.4 eV from measured ones on average, and anion vacancies' 0.6 eV; formation energies were 0.5 eV off for Schottky and Frenkel pairs, nearly all in halides, and a like calculation of neutral oxygen vacancies was 0.8 eV off. All those tests but the oxygen vacancies' had VASP's energies for the supercells, and not our DFT code's. For those energies the cells weren't relaxed again in our DFT code, which would usually change the energies only slightly. A capture's relaxation and emission peak are more sensitive to that."}, "notes": ["Charges from +2 to 0 were calculated, in a supercell of 80 atoms whose images lie 11.0 Å apart. There, at one mean-value k-point, away from Γ, VASP relaxed seven defect structures with PBEsol, and then, with r²SCAN, the best at each charge that the defect held. A relaxation stops, often at its first step in the second functional, once it is predicted to gain under 4 meV more in the first or 8 meV in the second, and that gain is counted. One that runs out of steps may have up to 50 meV left. The size correction (after Kumagai and Oba) uses a static permittivity of 12.3 to 14.2 by axis.", "The remaining notes are on the crystal's structure and ground state.", "In a wide-gap oxide of Ti, V, Nb, Ta, Mo or W, the gap in r²SCAN is typically 0 to 15% below the measured edge of absorption, by our tests."], "caution": "Some of these results are doubtful; see the notes after them.", "structure": {"cell": {"a": 9.358, "c": 10.968}, "sites": [["Ca", "18f", 0.0415, 0.2697, 0.2057], ["W", "3a", 0, 0, 0], ["W", "3b", 0, 0, 0.5], ["O", "18f", 0.0261, 0.1773, 0.896], ["O", "18f", 0.0275, 0.1852, 0.4039]], "relaxed_in": "r²SCAN", "starting_structure": "a calculated one from the Alexandria database"}, "values": {"host_band_gap_eV": 4.88, "stable_charges": [2, 1, 0], "further_charges_may_be_stable": true, "transition_levels": [{"charges": "+2/+1", "above_valence_band_eV": 3.84, "below_conduction_band_eV": 1.04}, {"charges": "+1/0", "above_valence_band_eV": 4.25, "below_conduction_band_eV": 0.62}], "formation_energy_with_fermi_level_at_valence_band_top_eV": {"+2": -4.37, "+1": -0.53, "0": 3.73}, "formation_energy_with_fermi_level_in_mid_gap_eV": 0.51, "growth_for_these_energies": {"favours_the_defect": "most", "chemical_potentials_from_elements_at_0_K_eV": {"Ca": -2.65}, "in_equilibrium_with": ["elemental W", "solid CaO from the Materials Project"]}, "opposite_growth": {"chemical_potentials_from_elements_at_0_K_eV": {"Ca": -5.61}, "in_equilibrium_with": ["O₂ gas at 1000 K and 1 bar", "solid CaWO₄ from the Materials Project"], "adds_to_formation_energy_eV": 2.96}, "unpaired_electrons": {"+2": 0, "+1": 1, "0": 2}, "capture_of_a_carrier": {"charge_before": 1, "captures": "hole", "zero_phonon_line_eV": 3.84, "relaxation_energy_eV": 1.15, "mean_phonon_energy_meV": null, "huang_rhys_factor": null, "classical_barrier_to_nonradiative_capture_eV": null, "emission_peak_if_radiative_eV": 2.69, "emission_width_at_300_K_eV": 0.71}}, "ground_state": {"method": "r²SCAN", "program": "our DFT code", "energy_above_hull_meV_per_atom": 0, "magnetic_order": "none"}, "notes_on_the_results": {"notes": ["Aligned by the mean electrostatic potential, HSE06's valence-band top lies 0.71 eV below r²SCAN's, and its conduction-band bottom 0.45 eV above r²SCAN's, whose gap is 3.71 eV with the supercell's settings. These values leave out spin–orbit coupling, which narrows the ground state's gap by 0.07 eV. Unless it is said below, a deep level stays put while those edges move, so its depth changes by that edge's shift.", "The formation energies and levels are from single points in our DFT code with r²SCAN, at the same k-point, on the structures that VASP relaxed: the perfect cell's and the defect's at charges of +2, +1 and 0. The elements' energies are our DFT code's too, as the chemical potentials are. The structures, the spins, the orbitals that decide which states count and the relaxation that follows a capture are VASP's. So are r²SCAN's own gap and band edges above, and the energy by which the perfect crystal traps a carrier, which therefore compares only roughly with the energies here.", "At a charge of +2, it has 6 O at 2.18 to 2.38 Å. At a charge of +1, with one unpaired electron and 76% of the atoms' spin on one W, it has 6 O at 2.20 to 2.34 Å. At a charge of 0, with two unpaired electrons and 77% of the atoms' spin on two W, it has 6 O at 2.21 to 2.33 Å and 1 W at 2.70 Å.", "From its element at 0 K, whatever else that would form, it costs 2.65 eV less.", "Where a closed shell's last filled and first empty orbitals lay close in energy and were at least partly localised, our DFT code relaxed it in r²SCAN both without spin and as a triplet. For the charge of 0, where they lay 0.10 eV apart, the triplet was then relaxed in VASP too, and there it lies 0.41 eV lower than the closed shell, and so takes its place. No state with opposed spins and no net moment was sought.", "At a charge of +1 the defect can capture a hole from the valence-band top, which frees 3.84 eV. The atoms then rearrange, by 16.4 amu^½ Å in mass-weighted distance, and give 1.15 eV to phonons, so the emission peaks at 2.69 eV. Of that relaxation, 0.38 eV is the correction for the cell's size, mostly for the ions' polarisation beyond it. The motion and its forces are only those within the cell. An atom moves by 1.5 Å or more, so that distance is too long if a like site lies nearer. By the forces that set off that motion, the phonons' mean energy is 70 meV, and so the Huang–Rhys factor is 16. That makes the band 0.67 eV wide at half its height in the cold, and 0.71 eV at 300 K. The two states' parabolas cross 1.6 eV up, which is the classical barrier to capture without light. Any error in HSE06's gap passes into these energies. One pair of parabolas doesn't describe so long a move, so the phonons' energy, the Huang–Rhys factor and the barrier can't be trusted. The hole is taken from its band's edge, though by this method it first traps itself in this crystal, by 0.87 eV, which would lower the zero-phonon line by as much. In our tests in GaN, this method's emission peaks were 0.15 to 0.9 eV too low.", "No run was made at a negative charge, since the search stops where PBEsol shows no level of the defect's own for more electrons, so such a state isn't ruled out.", "O₂ is taken as no richer than at 1000 K and 1 bar, and all else is at 0 K. With the Fermi level less than 2.18 eV above the valence-band top its energy is below zero, so it would form until it had pushed the Fermi level back.", "Each charge's spin was chosen at a k-point that splits degenerate levels, and in PBEsol unless another came close there or a triplet was run as above, so a higher one may be the true one. Only its likeliest places were calculated, so a lower one may have been missed. Only the nearest neighbours are listed, so longer bonds may be left out. In such a compound of W, HSE06's gap may be too wide as well as too narrow, and the levels' depths err with it. The edges' error also passes into the formation energies of charged states, and of those with a shallow or localised carrier."]}, "run_times": {"this_property": ["Our DFT code, r²SCAN single point (20 atoms, 54 k-points): 12 s on 4 vCPUs (AMD EPYC).", "Our DFT code, HSE06 single point with band energies (20 atoms, 3×3×3 k-mesh, bands at 2 k-points): 48 s on 16 vCPUs (AMD EPYC).", "Our DFT code, r²SCAN single point with band energies (20 atoms, 81 k-points, bands at 4 k-points): 12 s on 4 vCPUs (AMD EPYC).", "Our DFT code, r²SCAN DFPT Γ-point phonons, permittivity and Born charges with their ground state (20 atoms, 54 k-points, further k-points of its own for the field's response): 42 s on 16 vCPUs (AMD EPYC).", "pydefect, finite-size charge corrections, 9 runs: 2 to 4 s each on 4 vCPUs (Intel Xeon), summing to 24 s.", "Our DFT code, r²SCAN relaxation of a supercell's atoms, to compare its spins, 2 runs (81 atoms, 1 k-point): 87 s (2 steps) and 20 min (spin-polarised, 6 steps) on 4 vCPUs (Intel Xeon).", "Our DFT code, r²SCAN single point, 4 runs (1 k-point): from 28 s (81 atoms, charged cell) to 2.5 min (81 atoms, spin-polarised) on 4 vCPUs (Intel Xeon), summing to 4.6 min.", "Its runs, timed or not, include those on the perfect crystal, and any on an element, but not those behind its hull of competing phases."]}}